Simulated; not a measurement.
{"formula": "MgAl2SnO6", "space_group": "R3", "property": "relaxed structure and formation energy", "method": {"name": "r²SCAN", "program": "dft", "known_error": "On oxides and halides in our tests, it missed measured formation enthalpies by 0.07 eV per atom and volumes by 1% on average. Its competing phases and elements may have used any of our builds. Put on one zero, their energies agreed within 0.13 meV per atom in nine of ten, but about one magnetic run in fifty ended in another state."}, "notes": ["A learned potential took the relaxation's first steps, and DFT finished it. No distortion of lower symmetry was looked for, except any that an order of spins or orbitals brings, so the crystal may be unstable against one.", "The values with spin–orbit coupling rest on a further run, with no atom moved. All the others leave it out.", "The hull is built from a list of measured and predicted phases of these elements, in the same method. Most of those were relaxed by a learned potential and then loosely by DFT, which in a few left the potential's cell as it was.", "A label such as Al1 counts that element's sites, in the structure's order.", "The formation energy is relative to hcp Mg, fcc Al, grey Sn and O₂ molecules.", "Our list of phases has no other structure of this formula, so none was compared.", "The gap in r²SCAN is typically 20 to 30% too narrow, by our tests."], "values": {"formation_energy_eV_per_atom": -2.77, "energy_above_hull_meV_per_atom": 69, "cohesive_energy_eV_per_atom": 5.69, "band_gap_eV": 4.13, "gap_is_direct": false, "least_direct_gap_eV": 4.19, "density_g_per_cm3": 5.01, "volume_Å3_per_atom": 9.71, "magnetic_order": "none", "formation_energy_with_spin_orbit_eV_per_atom": -2.768, "band_gap_with_spin_orbit_eV": 4.13, "least_direct_gap_with_spin_orbit_eV": 4.19, "dimensions_of_bonding": 3, "is_polar": true, "nearest_neighbours_Å": {"Al–O": 1.86, "Sn–O": 2.02, "Mg–O": 2.03}, "neighbours": {"Mg": "6 O (3 at 2.03 and 3 at 2.14 Å) [MgO₆ octahedron, angles 76 to 108°]", "Al1": "6 O (3 at 1.86 and 3 at 2.03 Å) [AlO₆ octahedron, angles 81 to 99°]", "Al2": "6 O (3 at 1.88 and 3 at 1.99 Å) [AlO₆ octahedron, angles 82 to 98°]", "Sn": "6 O (3 at 2.02 and 3 at 2.11 Å) [SnO₆ octahedron, angles 76 to 107°]", "O1": "2 Al at 1.88 and 2.03 Å, 1 Sn at 2.02 Å and 1 Mg at 2.14 Å", "O2": "2 Al at 1.86 and 1.99 Å, 1 Mg at 2.03 Å and 1 Sn at 2.11 Å"}, "shortest_distances_of_other_pairs_Å": {"Al–Sn": 2.79, "Mg–Al": 2.85, "Al–Al": 3.63, "Mg–Sn": 3.64}, "lowest_mixture_of_other_formulas": [{"formula": "MgAl2O4", "space_group": "Fd-3m", "share_of_atoms": 0.7, "formation_energy_eV_per_atom": -3.254, "structure_is_from": "the Materials Project"}, {"formula": "SnO2", "space_group": "P4_2/mnm", "share_of_atoms": 0.3, "formation_energy_eV_per_atom": -1.869, "structure_is_from": "the Materials Project"}], "energy_above_that_mixture_meV_per_atom": 69}, "structure": {"cell": {"a": 5.011, "c": 13.394}, "sites": [["Mg", "3a", 0, 0, 0], ["Al", "3a", 0, 0, 0.2129], ["Al", "3a", 0, 0, 0.7097], ["Sn", "3a", 0, 0, 0.5016], ["O", "9b", 0.049, 0.3479, 0.7794], ["O", "9b", 0.0532, 0.704, 0.279]], "relaxed_in": "r²SCAN", "before_relaxation": {"source": "a calculated one from the Alexandria database", "space_group": "R3", "cell": {"a": 5.068, "c": 13.54}, "sites": [["Mg", "3a", 0, 0, 0], ["Al", "3a", 0, 0, 0.2138], ["Al", "3a", 0, 0, 0.7102], ["Sn", "3a", 0, 0, 0.5019], ["O", "9b", 0.0502, 0.3482, 0.7798], ["O", "9b", 0.0535, 0.7048, 0.2798]]}}, "notes_on_the_results": {"notes": ["Through its 6 O, Mg shares a face with 1 Al, edges with 3 Al, and corners with 3 Al and 6 Sn. Through its 6 O, Al1 shares a face with 1 Mg, edges with 3 Sn, and corners with 3 Mg and 6 Al (Al–O–Al 141°). Through its 6 O, Al2 shares a face with 1 Sn, edges with 3 Mg, and corners with 6 Al (Al–O–Al 141°) and 3 Sn. Through its 6 O, Sn shares a face with 1 Al, edges with 3 Al, and corners with 6 Mg and 3 Al.", "No moments survive from a start with parallel spins.", "The band gap is indirect, from a point near k = (0.13, 0.13, 0) to Γ. The least direct gap lies at Γ. Here k is in the reciprocal axes of the conventional cell."]}, "run_times": {"relaxation_and_ground_state": ["The learned potential PET-MAD, first guess at the structure, which DFT may not use (10 atoms): 17 s on 4 vCPUs (AMD EPYC).", "r²SCAN single point, 3 runs (10 atoms): from 6 s (4×4×4 k-mesh) to 14 s (432 k-points) on 4 vCPUs (AMD EPYC), summing to 29 s.", "r²SCAN relaxation (10 atoms, 98 k-points, 5 steps): 9 s on 4 vCPUs (AMD EPYC).", "r²SCAN single point with band energies, 2 runs (10 atoms, 98 k-points): 7 s (bands at 18 k-points) and 13 s (bands at 91 k-points) on 4 vCPUs (AMD EPYC).", "r²SCAN+SOC single point with band energies (10 atoms, 4×4×4 k-mesh, bands at 7 k-points): 11 s on 4 vCPUs (AMD EPYC).", "Together these used 5.7 vCPU-minutes."]}}